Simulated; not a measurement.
{"material": "ZrO2 with Ga on 12.5% of the cation sites and Ta on 12.5% of the cation sites, stress-free", "series": ["Fluorite oxides with 4 Ga on cation sites and 4 Ta on cation sites, in a cell of 32 formula units, stress-free: the host changes", "ZrO2 with 4 X on cation sites and 4 Ta on cation sites, in a cell of 32 formula units, stress-free: the element X changes", "ZrO2 with n Ga on cation sites and n Ta on cation sites, in a cell of 32 formula units, stress-free: the number n changes"], "method": "Plane-wave PAW DFT in our DFT code, with static nuclei, in a neutral periodic cell of 32 formula units, Zr24Ga4Ta4O64. Structures were searched with the learned potential PET-MAD, which also proposed the steps, and relaxed on r²SCAN+rVV10's forces at the k-point (¼, ¼, ¼). Values in r²SCAN, PBEsol and LDA are each relaxed again in that functional, on its own lattice, and HSE06's are single points on the r²SCAN+rVV10 structures. Energies, gaps and charges are taken on four k-points that include Γ, after a search for lower electronic states, which also tries spin in the main method, and in the others if the gap is narrow. A gap is between the last filled and the first empty level there, a defect's included. The smooth cutoff is centred at 570 eV, or 510 eV in HSE06. The cell's edges are free and its angles held. The polar phase's long axis is a, its polar and spacer layers alternate along b, and its polar axis is c. Space groups are those of the pure oxides. The starting state was tested for a plateau by relaxing its atoms further, towards 0.001 eV/Å, and then its cell if they moved, and any fall of over 0.5 meV per formula unit was kept. The reversed states and any minimum on a route weren't tested so. The cations are in one fixed quasi-random arrangement. VASP 6.6.1 repeated the r²SCAN+rVV10 points at (¼, ¼, ¼) and 600 eV. Coordinations are Hoppe's effective ones, with their weighted bond lengths. The dopants' and vacancies' sites aren't searched again in the reversed state, so it can differ in energy. Uniform reversal is a climbing elastic band on which the rows of anions along c are held in step, as is the ions' net shift along a and b. The atoms are otherwise free. A barrier is its top over the starting state. That top wasn't tested for a second unstable direction, so a lower way may lie beside it. The polarisation is half the charge that a reversal moves along c, by Berry phases. Those phases, and the images' and the reversed state's energies, are at (¼, ¼, ¼). The steepest slope is the field along c at which the band's own path would run downhill throughout. Nothing is relaxed in a field, so it only estimates the intrinsic coercive field. Real films switch by nuclei and moving walls, at lower fields.", "known_errors": ["The checks against measurements give mean differences, for r²SCAN+rVV10 unless another method is named. Our marks were set beforehand. A value's is in brackets, and changes between compositions or stresses have to be within 50% of their size, with 80% going the right way.", "The polarisation by the tetragonal route, against spontaneous ones inferred from Y-doped HfO2 films: 12% off on 3 values (mark 20%). This met our marks.", "That polarisation, against √3 times the remanent one of (111) HfO2 films with Ce, Y or Zr: 2.1 times as large on 5 values (mark 20%); the changes are 46% off; 2 of 2 go the right way. This missed our marks. A remanent value counts only the part of a film that is polar and switches.", "The steepest slope of a uniform reversal's energy against its polarisation, on the route where it's least, against the coercive fields along c of (111) HfO2 films with Ce, Y or Zr: 7.7 times as large on 5 values (mark 50%). This missed our marks. Films switch by nuclei and moving walls.", "Barriers have no measured values. Other dopants weren't checked, nor the effects of vacancies or strain.", "VASP's r²SCAN+rVV10 differs by 4% on 22 barriers (of 74 meV per formula unit on average).", "In undoped crystals, on 24 barriers (of 106 meV per formula unit on average), the differences from the RPA are 5% for r²SCAN+rVV10, 7% for r²SCAN, 5% for PBEsol, 9% for LDA and 12% for HSE06.", "The free path is searched twice, the second time harder, and the lower sound one is kept. ", "Our DFT code warns that the Berry phases' mesh is coarse, but 2×2×4 k-points changed 15 polarisations by 0.3% at most.", "Another quasi-random arrangement of the dopants changed 48 uniform barriers by 11% on average, and 37 meV per formula unit at most."], "doubts": ["Some of these results are doubtful; see the notes after them."], "starting_state": {"r²SCAN+rVV10": {"a_b_c_A": [5.291, 5.001, 5.04], "volume_per_cation_site_A3": 33.34, "by_element": {"Ga": {"coordination": 5.2, "bond_A": 1.996, "bader_charge_e": 2.01}, "Zr": {"coordination": 6.4, "bond_A": 2.126, "bader_charge_e": 2.69}, "Ta": {"coordination": 6.2, "bond_A": 2.025, "bader_charge_e": 3.03}, "O": {"coordination": 3.1, "bond_A": 2.096, "bader_charge_e": -1.32}}, "mean_anion_shifts_from_fluorite_A": {"tetragonal_along_a": 0.4, "polar_along_c": 0.218, "antipolar_along_c": 0.247}}, "gap_eV": {"r²SCAN+rVV10": 4.03, "HSE06": 5.16}}, "uniform_reversal": {"by the tetragonal structure": {"motion": "The threefold oxygens go back through their fluorite sites, and the same layers end polar.", "no_band_to_a_reversed_state": "In r²SCAN+rVV10 the reversed state distorted past our own limits for counting it as that phase, or changed its variant. It ended 0.32 Å rms from the pure polar phase, with 2 atoms over 0.7 Å from its sites, and 47% of the way to the tetragonal phase.", "barrier_to_the_tetragonal_phase_meV_per_formula_unit": {"r²SCAN+rVV10": 4.1, "HSE06": 2.6, "r²SCAN+rVV10 in VASP": 4.9}, "HSE06_along_the_band": {"about": "The r²SCAN+rVV10 top is image 2, where the start is 0. HSE06 was run on each inner image whose r²SCAN+rVV10 energy over the start is positive and exceeds 80% of HSE06's at that top, and its highest counts as its top. Its own path wasn't relaxed.", "energy_by_image_meV_per_formula_unit": {"1": -1.2, "2": 1.1, "3": 2.6}}, "r²SCAN+rVV10": {"tetragonal_minimum": "yes", "anions'_mean_travel_against_the_cations_A": 0.216, "effective_charge_of_an_anion_over_that_travel_e": -1.95, "images": {"charge_switched_uC_per_cm2": [0.0, 7.4, 16.0, 22.9, 30.3, 36.5, 40.5], "energy_meV_per_formula_unit": [0.0, 2.0, 4.2, 3.3, -4.8, -15.2, -20.1], "largest_force_left_eV_per_A": 0.03}}, "top": {"r²SCAN+rVV10": {"a_b_c_A": [5.302, 5.026, 5.039], "volume_per_cation_site_A3": 33.56, "by_element": {"Ga": {"coordination": 4.3, "bond_A": 1.933, "bader_charge_e": 2.0}, "Zr": {"coordination": 6.0, "bond_A": 2.115, "bader_charge_e": 2.69}, "Ta": {"coordination": 5.9, "bond_A": 2.008, "bader_charge_e": 3.03}, "O": {"coordination": 2.8, "bond_A": 2.074, "bader_charge_e": -1.32}}, "mean_anion_shifts_from_fluorite_A": {"tetragonal_along_a": 0.393, "polar_along_c": 0.13, "antipolar_along_c": 0.154}}, "gap_eV": {"r²SCAN+rVV10": 4.15, "HSE06": 5.29}}}, "with the layers changing roles": {"motion": "The spacer layers turn polar as the polar ones turn into spacers. Halfway is the Pbcn structure, or the tetragonal one where the antipolar shift vanishes.", "no_band_to_a_reversed_state": "In r²SCAN+rVV10 the reversed state relaxed to a structure nearer to the tetragonal phase. It ended 0.30 Å rms from the pure tetragonal phase, with 0 atoms over 0.7 Å from its sites, and 33% of the way to the polar phase."}, "across the cation planes": {"motion": "The threefold oxygens go on through a plane of cations, by the Pbcm structure. That moves charge the opposite way to the other two routes.", "no_band_to_a_reversed_state": "In r²SCAN+rVV10 the reversed state relaxed to a structure nearer to the tetragonal phase. It ended 0.26 Å rms from the pure tetragonal phase, with 0 atoms over 0.7 Å from its sites, and 23% of the way to the Pbcn phase."}}, "notes_on_the_results": {"doubts": ["In r²SCAN, the polar phase relaxed to a structure nearer to the tetragonal phase. It ended 0.26 Å rms from the pure tetragonal phase, with 0 atoms over 0.7 Å from its sites, and 18% of the way to the polar phase."]}, "run_times": ["tighter r²SCAN+rVV10 relaxations of the phases in our DFT code, 11 runs (96 atoms): 54 to 899 s each on 8 vCPUs (AMD EPYC, Intel Xeon).", "one route's r²SCAN+rVV10 relaxations and elastic bands in our DFT code, with starts and steps from PET-MAD, 3 runs (96 atoms): 226 to 801 s each on 8 vCPUs (AMD EPYC, Intel Xeon).", "r²SCAN+rVV10 single points in our DFT code, with a search for lower electronic states and Bader charges (96 atoms): 737 s on 16 vCPUs (Intel Xeon).", "the phases, bands and saddle relaxed again in r²SCAN, in our DFT code, with steps from PET-MAD (96 atoms): 519 s on 8 vCPUs (AMD EPYC).", "tighter r²SCAN relaxations of the phases in our DFT code (96 atoms): 280 s on 8 vCPUs (AMD EPYC).", "r²SCAN single points in our DFT code, with a search for lower electronic states (96 atoms): 335 s on 16 vCPUs (Intel Xeon).", "the phases, bands and saddle relaxed again in PBEsol, in our DFT code, with steps from PET-MAD (96 atoms): 239 s on 8 vCPUs (Intel Xeon).", "tighter PBEsol relaxations of the phases in our DFT code (96 atoms): 402 s on 8 vCPUs (Intel Xeon).", "PBEsol single points in our DFT code, with a search for lower electronic states (96 atoms): 71 s on 16 vCPUs (Intel Xeon 6975P-C).", "the phases, bands and saddle relaxed again in LDA, in our DFT code, with steps from PET-MAD (96 atoms): 369 s on 8 vCPUs (AMD EPYC).", "tighter LDA relaxations of the phases in our DFT code (96 atoms): 196 s on 8 vCPUs (AMD EPYC).", "LDA single points in our DFT code, with a search for lower electronic states (96 atoms): 57 s on 16 vCPUs (Intel Xeon).", "HSE06 single points in our DFT code, with a search for lower electronic states, 2 runs (96 atoms): 29 to 40 s each on one H100.", "r²SCAN+rVV10 single points in our DFT code, with a search for lower electronic states and Berry phases (96 atoms): 522 s on 16 vCPUs (Intel Xeon).", "r²SCAN+rVV10 single points in our DFT code, with a search for lower electronic states (96 atoms): 171 s on 16 vCPUs (Intel Xeon)."]}